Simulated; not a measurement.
{"material": "amorphous Sn₀.₈Hf₀.₂O₂ on GaN", "family": "amorphous insulators on GaN and silicon carbide", "design": {"channel": "GaN", "host": "Sn", "guest": "Hf", "share": 0.2, "nitrogen": 0}, "what": "one periodic stack of amorphous Sn₀.₈Hf₀.₂O₂ and GaN(0001), with two interfaces", "formula": "Ga120Hf8Sn32H18N120O89", "method": "Quenched from the melt with the learned potential PET-MAD, and partly relaxed in r²SCAN with the channel's inner planes held. The barriers use this stack's line-up, HSE06 edges for the channel, and dielectric-dependent PBE0 edges for the vibrating glass. The channel is two mirrored halves, whose backs are capped with hydrogen and face each other across a gap.", "check_against_measurements": {"summary": "Barriers for holes were compared with 18 photoemission values from three groups, mostly of simple oxides on GaN. A change of insulator within one group's values was 0.63 eV off, against 1.03 eV for predicting no change, but among the metal oxides alone it was hardly better than predicting no change. Barriers for electrons failed the same check (1.6 eV off, no better than no change), and oxynitrides, the interface's own dipole and the other properties are unchecked.", "properties": {"barrier for holes": {"bar": "missed, with an error in a change of 0.63 eV, where 0.5 was allowed and predicting no change gives 1.03", "least_change_taken_as_resolved": "0.65 eV"}}, "failed": {"barrier for electrons": "an error in a change of 1.63 eV, against a bar of 0.50 and 1.60 for predicting no change"}}, "known_limit": "Against 12 measured cases on GaN and SiC, ten of this method's conduction edges were within about 0.8 eV, as often high as low. MgO's was about 3 eV too low, and that of an oxide of Al and Ti 1.5 eV too high. So a change in the barrier for electrons between insulators was no better than predicting none.", "caveats": ["By our own rule, a cell is partly crystallised if its cations' strongest Bragg peak is over half a perfect crystal's. Glassy ones have 0.15 to 0.4 of it, and some lie between.", "The hybrid's gaps of these glasses can miss those of real films by about 2 eV either way. Silica's is 9.9 eV against a measured 8.9 (Afanas'ev and Stesmans, 2000), and MgO's barriers on GaN are 2.3 eV for holes and 0.1 for electrons, against a measured 1.2 and 2.8 (Supardan and colleagues, 2019)."], "quench_ps": 13.8, "partly_crystallised": false, "strongest_bragg_peak_of_the_cations": 0.389, "barriers_ev": {"electrons": -0.706, "holes": 1.155}, "r2scan_gap_at_one_k_point_ev": 1.808, "largest_force_left_ev_angstrom": 0.107, "structure_from_learned_potential": {"lattice_angstrom": [[9.567, 5.524, 0.0], [-9.567, 5.524, 0.0], [0.0, 0.0, 47.194]], "sites_fractional": [["Ga", 0.9993, 0.4992, 0.5952], ["Ga", 0.1666, 0.8271, 0.5923], ["Ga", 0.9972, 0.9928, 0.5937], ["Ga", 0.1625, 0.3265, 0.5967], ["Ga", 0.3341, 0.6612, 0.5941], ["Ga", 0.3326, 0.1648, 0.5934], ["Ga", 0.4974, 0.4929, 0.5954], ["Ga", 0.6661, 0.8289, 0.5943], ["Ga", 0.5005, 0.9958, 0.5933], ["Ga", 0.6673, 0.3314, 0.5954], ["Ga", 0.8343, 0.661, 0.5973], ["Ga", 0.8303, 0.1624, 0.5939], ["N", 0.169, 0.6623, 0.5804], ["N", 0.3337, 0.9982, 0.5805], ["N", 0.1628, 0.162, 0.5809], ["N", 0.3297, 0.4919, 0.5817], ["N", 0.5003, 0.8277, 0.5801], ["N", 0.4993, 0.3301, 0.581], ["N", 0.666, 0.6604, 0.5824], ["N", 0.8321, 0.9949, 0.5806], ["N", 0.6652, 0.1641, 0.5806], ["N", 0.8328, 0.4985, 0.5808], ["N", 0.9981, 0.8263, 0.5808], ["N", 0.9994, 0.3304, 0.5819], ["Ga", 0.1669, 0.6655, 0.5394], ["Ga", 0.3337, 0.0002, 0.5393], ["Ga", 0.1659, 0.1665, 0.5397], ["Ga", 0.3326, 0.4985, 0.5401], ["Ga", 0.5001, 0.8324, 0.5393], ["Ga", 0.5005, 0.3334, 0.5397], ["Ga", 0.667, 0.6655, 0.5404], ["Ga", 0.833, 0.9993, 0.5394], ["Ga", 0.6667, 0.167, 0.5396], ["Ga", 0.8334, 0.5004, 0.54], ["Ga", 0.9989, 0.8316, 0.5396], ["Ga", 0.0005, 0.3334, 0.5402], ["N", 0.0, 0.5, 0.5259], ["N", 0.1667, 0.8333, 0.5259], ["N", 0.0, 0.0, 0.5259], ["N", 0.1667, 0.3333, 0.5259], ["N", 0.3333, 0.6667, 0.5259], ["N", 0.3333, 0.1667, 0.5259], ["N", 0.5, 0.5, 0.5259], ["N", 0.6667, 0.8333, 0.5259], ["N", 0.5, 0.0, 0.5259], ["N", 0.6667, 0.3333, 0.5259], ["N", 0.8333, 0.6667, 0.5259], ["N", 0.8333, 0.1667, 0.5259], ["Ga", 0.0, 0.5, 0.4844], ["Ga", 0.1667, 0.8333, 0.4844], ["Ga", 0.0, 0.0, 0.4844], ["Ga", 0.1667, 0.3333, 0.4844], ["Ga", 0.3333, 0.6667, 0.4844], ["Ga", 0.3333, 0.1667, 0.4844], ["Ga", 0.5, 0.5, 0.4844], ["Ga", 0.6667, 0.8333, 0.4844], ["Ga", 0.5, 0.0, 0.4844], ["Ga", 0.6667, 0.3333, 0.4844], ["Ga", 0.8333, 0.6667, 0.4844], ["Ga", 0.8333, 0.1667, 0.4844], ["N", 0.1667, 0.6667, 0.4709], ["N", 0.3333, 1.0, 0.4709], ["N", 0.1667, 0.1667, 0.4709], ["N", 0.3333, 0.5, 0.4709], ["N", 0.5, 0.8333, 0.4709], ["N", 0.5, 0.3333, 0.4709], ["N", 0.6667, 0.6667, 0.4709], ["N", 0.8333, 1.0, 0.4709], ["N", 0.6667, 0.1667, 0.4709], ["N", 0.8333, 0.5, 0.4709], ["N", 0.0, 0.8333, 0.4709], ["N", 1.0, 0.3333, 0.4709], ["Ga", 0.1667, 0.6667, 0.4294], ["Ga", 0.3333, 1.0, 0.4294], ["Ga", 0.1667, 0.1667, 0.4294], ["Ga", 0.3333, 0.5, 0.4294], ["Ga", 0.5, 0.8333, 0.4294], ["Ga", 0.5, 0.3333, 0.4294], ["Ga", 0.6667, 0.6667, 0.4294], ["Ga", 0.8333, 1.0, 0.4294], ["Ga", 0.6667, 0.1667, 0.4294], ["Ga", 0.8333, 0.5, 0.4294], ["Ga", 0.0, 0.8333, 0.4294], ["Ga", 1.0, 0.3333, 0.4294], ["N", 0.0, 0.5, 0.4159], ["N", 0.1667, 0.8333, 0.4159], ["N", 0.0, 0.0, 0.4159], ["N", 0.1667, 0.3333, 0.4159], ["N", 0.3333, 0.6667, 0.4159], ["N", 0.3333, 0.1667, 0.4159], ["N", 0.5, 0.5, 0.4159], ["N", 0.6667, 0.8333, 0.4159], ["N", 0.5, 0.0, 0.4159], ["N", 0.6667, 0.3333, 0.4159], ["N", 0.8333, 0.6667, 0.4159], ["N", 0.8333, 0.1667, 0.4159], ["Ga", 0.0, 0.5, 0.3744], ["Ga", 0.1667, 0.8333, 0.3744], ["Ga", 0.0, 0.0, 0.3744], ["Ga", 0.1667, 0.3333, 0.3744], ["Ga", 0.3333, 0.6667, 0.3744], ["Ga", 0.3333, 0.1667, 0.3744], ["Ga", 0.5, 0.5, 0.3744], ["Ga", 0.6667, 0.8333, 0.3744], ["Ga", 0.5, 0.0, 0.3744], ["Ga", 0.6667, 0.3333, 0.3744], ["Ga", 0.8333, 0.6667, 0.3744], ["Ga", 0.8333, 0.1667, 0.3744], ["N", 0.1667, 0.6667, 0.3608], ["N", 0.3333, 1.0, 0.3608], ["N", 0.1667, 0.1667, 0.3608], ["N", 0.3333, 0.5, 0.3608], ["N", 0.5, 0.8333, 0.3608], ["N", 0.5, 0.3333, 0.3608], ["N", 0.6667, 0.6667, 0.3608], ["N", 0.8333, 1.0, 0.3608], ["N", 0.6667, 0.1667, 0.3608], ["N", 0.8333, 0.5, 0.3608], ["N", 0.0, 0.8333, 0.3608], ["N", 1.0, 0.3333, 0.3608], ["H", 0.3333, 1.0, 0.3392], ["H", 0.1667, 0.1667, 0.3392], ["H", 0.3333, 0.5, 0.3392], ["H", 0.5, 0.8333, 0.3392], ["H", 0.6667, 0.6667, 0.3392], ["H", 0.6667, 0.1667, 0.3392], ["H", 0.8333, 0.5, 0.3392], ["H", 0.0, 0.8333, 0.3392], ["H", 1.0, 0.3333, 0.3392], ["Ga", 0.9949, 0.4993, 0.9986], ["Ga", 0.1656, 0.8345, 0.0006], ["Ga", 0.9985, 0.0029, 0.9998], ["Ga", 0.1631, 0.334, 0.0009], ["Ga", 0.3325, 0.6676, 0.9998], ["Ga", 0.3298, 0.1707, 0.0004], ["Ga", 0.4973, 0.5027, 0.0011], ["Ga", 0.6649, 0.8357, 0.9986], ["Ga", 0.4984, 0.0013, 0.0013], ["Ga", 0.6659, 0.3366, 0.9989], ["Ga", 0.8292, 0.6658, 0.9989], ["Ga", 0.8313, 0.1668, 1.0], ["N", 0.1644, 0.6665, 0.013], ["N", 0.3317, 0.0022, 0.0134], ["N", 0.1636, 0.1669, 0.0146], ["N", 0.33, 0.5025, 0.0142], ["N", 0.4986, 0.8347, 0.0133], ["N", 0.499, 0.3345, 0.0133], ["N", 0.6678, 0.6719, 0.0138], ["N", 0.831, 0.999, 0.0135], ["N", 0.6629, 0.1686, 0.0136], ["N", 0.8308, 0.502, 0.0133], ["N", 0.9978, 0.8332, 0.0127], ["N", 0.9949, 0.3352, 0.0137], ["Ga", 0.1662, 0.666, 0.0545], ["Ga", 0.3331, 0.0004, 0.055], ["Ga", 0.1662, 0.1665, 0.0552], ["Ga", 0.3329, 0.5004, 0.0551], ["Ga", 0.5003, 0.8332, 0.0548], ["Ga", 0.5004, 0.3334, 0.0547], ["Ga", 0.6676, 0.668, 0.0547], ["Ga", 0.8329, 0.9995, 0.0546], ["Ga", 0.6667, 0.1675, 0.0548], ["Ga", 0.8332, 0.5004, 0.0545], ["Ga", 0.9992, 0.8331, 0.0544], ["Ga", 0.9992, 0.3338, 0.0547], ["N", 0.0, 0.5, 0.0686], ["N", 0.1667, 0.8333, 0.0686], ["N", 0.0, 0.0, 0.0686], ["N", 0.1667, 0.3333, 0.0686], ["N", 0.3333, 0.6667, 0.0686], ["N", 0.3333, 0.1667, 0.0686], ["N", 0.5, 0.5, 0.0686], ["N", 0.6667, 0.8333, 0.0686], ["N", 0.5, 0.0, 0.0686], ["N", 0.6667, 0.3333, 0.0686], ["N", 0.8333, 0.6667, 0.0686], ["N", 0.8333, 0.1667, 0.0686], ["Ga", 0.0, 0.5, 0.1101], ["Ga", 0.1667, 0.8333, 0.1101], ["Ga", 0.0, 0.0, 0.1101], ["Ga", 0.1667, 0.3333, 0.1101], ["Ga", 0.3333, 0.6667, 0.1101], ["Ga", 0.3333, 0.1667, 0.1101], ["Ga", 0.5, 0.5, 0.1101], ["Ga", 0.6667, 0.8333, 0.1101], ["Ga", 0.5, 0.0, 0.1101], ["Ga", 0.6667, 0.3333, 0.1101], ["Ga", 0.8333, 0.6667, 0.1101], ["Ga", 0.8333, 0.1667, 0.1101], ["N", 0.1667, 0.6667, 0.1236], ["N", 0.3333, 1.0, 0.1236], ["N", 0.1667, 0.1667, 0.1236], ["N", 0.3333, 0.5, 0.1236], ["N", 0.5, 0.8333, 0.1236], ["N", 0.5, 0.3333, 0.1236], ["N", 0.6667, 0.6667, 0.1236], ["N", 0.8333, 1.0, 0.1236], ["N", 0.6667, 0.1667, 0.1236], ["N", 0.8333, 0.5, 0.1236], ["N", 0.0, 0.8333, 0.1236], ["N", 1.0, 0.3333, 0.1236], ["Ga", 0.1667, 0.6667, 0.1651], ["Ga", 0.3333, 1.0, 0.1651], ["Ga", 0.1667, 0.1667, 0.1651], ["Ga", 0.3333, 0.5, 0.1651], ["Ga", 0.5, 0.8333, 0.1651], ["Ga", 0.5, 0.3333, 0.1651], ["Ga", 0.6667, 0.6667, 0.1651], ["Ga", 0.8333, 1.0, 0.1651], ["Ga", 0.6667, 0.1667, 0.1651], ["Ga", 0.8333, 0.5, 0.1651], ["Ga", 0.0, 0.8333, 0.1651], ["Ga", 1.0, 0.3333, 0.1651], ["N", 0.0, 0.5, 0.1787], ["N", 0.1667, 0.8333, 0.1787], ["N", 0.0, 0.0, 0.1787], ["N", 0.1667, 0.3333, 0.1787], ["N", 0.3333, 0.6667, 0.1787], ["N", 0.3333, 0.1667, 0.1787], ["N", 0.5, 0.5, 0.1787], ["N", 0.6667, 0.8333, 0.1787], ["N", 0.5, 0.0, 0.1787], ["N", 0.6667, 0.3333, 0.1787], ["N", 0.8333, 0.6667, 0.1787], ["N", 0.8333, 0.1667, 0.1787], ["Ga", 0.0, 0.5, 0.2201], ["Ga", 0.1667, 0.8333, 0.2201], ["Ga", 0.0, 0.0, 0.2201], ["Ga", 0.1667, 0.3333, 0.2201], ["Ga", 0.3333, 0.6667, 0.2201], ["Ga", 0.3333, 0.1667, 0.2201], ["Ga", 0.5, 0.5, 0.2201], ["Ga", 0.6667, 0.8333, 0.2201], ["Ga", 0.5, 0.0, 0.2201], ["Ga", 0.6667, 0.3333, 0.2201], ["Ga", 0.8333, 0.6667, 0.2201], ["Ga", 0.8333, 0.1667, 0.2201], ["N", 0.1667, 0.6667, 0.2337], ["N", 0.3333, 1.0, 0.2337], ["N", 0.1667, 0.1667, 0.2337], ["N", 0.3333, 0.5, 0.2337], ["N", 0.5, 0.8333, 0.2337], ["N", 0.5, 0.3333, 0.2337], ["N", 0.6667, 0.6667, 0.2337], ["N", 0.8333, 1.0, 0.2337], ["N", 0.6667, 0.1667, 0.2337], ["N", 0.8333, 0.5, 0.2337], ["N", 0.0, 0.8333, 0.2337], ["N", 1.0, 0.3333, 0.2337], ["H", 0.3333, 1.0, 0.2553], ["H", 0.1667, 0.1667, 0.2553], ["H", 0.3333, 0.5, 0.2553], ["H", 0.5, 0.8333, 0.2553], ["H", 0.6667, 0.6667, 0.2553], ["H", 0.6667, 0.1667, 0.2553], ["H", 0.8333, 0.5, 0.2553], ["H", 0.0, 0.8333, 0.2553], ["H", 1.0, 0.3333, 0.2553], ["O", 0.3536, 0.5689, 0.7972], ["Sn", 0.3299, 0.8142, 0.6562], ["Sn", 0.1683, 0.9828, 0.6537], ["O", 0.5957, 0.8031, 0.7646], ["Sn", 0.8356, 0.4705, 0.6553], ["Sn", 0.1442, 0.1905, 0.937], ["O", 0.096, 0.5682, 0.8026], ["O", 0.6069, 0.2591, 0.7295], ["O", 0.7395, 0.4358, 0.8233], ["Hf", 0.6373, 0.6485, 0.9353], ["Sn", 0.16, 0.185, 0.8413], ["O", 0.961, 0.0527, 0.8493], ["O", 0.8246, 0.6712, 0.9587], ["O", 0.6419, 0.135, 0.6845], ["O", 0.46, 0.1961, 0.8156], ["O", 0.6249, 0.4734, 0.9179], ["O", 0.106, 0.7626, 0.8479], ["O", 0.4724, 0.4834, 0.6351], ["O", 0.8125, 0.7903, 0.9128], ["Sn", 0.1594, 0.6528, 0.9373], ["Sn", 0.3223, 0.0132, 0.938], ["O", 0.5807, 0.082, 0.7794], ["Sn", 0.5582, 0.417, 0.7265], ["Sn", 0.8355, 0.8205, 0.6616], ["O", 0.0058, 0.0029, 0.9606], ["O", 0.4925, 0.3466, 0.7678], ["O", 0.0045, 0.5237, 0.6329], ["O", 0.1138, 0.7306, 0.7581], ["O", 0.1809, 0.3637, 0.8636], ["O", 0.9313, 0.684, 0.8072], ["Sn", 0.2226, 0.4482, 0.7205], ["O", 0.0451, 0.2866, 0.8153], ["O", 0.0081, 0.1902, 0.9097], ["O", 0.1515, 0.3285, 0.9634], ["Sn", 0.4657, 0.0174, 0.8127], ["O", 0.504, 0.8261, 0.6766], ["Sn", 0.6557, 0.9951, 0.7549], ["O", 0.3334, 0.6983, 0.9601], ["O", 0.167, 0.5135, 0.9097], ["O", 0.1744, 0.8412, 0.9603], ["Sn", 0.3315, 0.3194, 0.6604], ["O", 0.1524, 0.3029, 0.6367], ["O", 0.2632, 0.9897, 0.7241], ["O", 0.8287, 0.5436, 0.8816], ["Hf", 0.8222, 0.5078, 0.9225], ["O", 0.0181, 0.6912, 0.9179], ["O", 0.4939, 0.158, 0.917], ["Sn", 0.0522, 0.5148, 0.761], ["O", 0.3159, 0.3468, 0.9149], ["O", 0.3478, 0.6652, 0.6336], ["O", 0.4447, 0.2917, 0.6931], ["O", 0.2831, 0.9798, 0.7888], ["O", 0.8314, 0.2158, 0.8642], ["O", 0.0159, 0.4591, 0.7208], ["O", 0.5119, 0.5283, 0.9641], ["Sn", 0.5103, 0.6027, 0.7723], ["Sn", 0.6228, 0.1243, 0.8728], ["O", 0.4905, 0.0009, 0.9598], ["Sn", 0.2874, 0.7922, 0.8634], ["O", 0.2135, 0.1888, 0.7474], ["O", 0.2091, 0.7168, 0.689], ["O", 0.3039, 0.1844, 0.8668], ["Hf", 0.9878, 0.2153, 0.6653], ["Sn", 0.7591, 0.5309, 0.7847], ["O", 0.0356, 0.4829, 0.8561], ["O", 0.8384, 0.6605, 0.6373], ["O", 0.9948, 0.9645, 0.6329], ["Hf", 0.9791, 0.8448, 0.933], ["O", 0.4812, 0.4671, 0.8692], ["O", 0.1628, 0.0183, 0.9172], ["O", 0.3115, 0.1616, 0.9613], ["Sn", 0.6645, 0.0052, 0.6581], ["O", 0.67, 0.3427, 0.6333], ["Sn", 0.8528, 0.1216, 0.8281], ["O", 0.825, 0.1411, 0.6323], ["Sn", 0.4671, 0.1053, 0.7042], ["Hf", 0.4511, 0.2965, 0.8955], ["O", 0.4218, 0.497, 0.7349], ["Sn", 0.1433, 0.7823, 0.8007], ["Sn", 0.5003, 0.6528, 0.66], ["O", 0.3386, 0.4876, 0.6816], ["O", 0.4206, 0.9947, 0.8609], ["Sn", 0.0009, 0.3401, 0.8887], ["O", 0.3288, 0.3336, 0.818], ["O", 0.6087, 0.5588, 0.8055], ["O", 0.0897, 0.2725, 0.7019], ["O", 0.3186, 0.826, 0.9119], ["O", 0.1847, 0.8349, 0.6315], ["O", 0.8065, 0.1535, 0.7339], ["O", 0.3142, 0.1654, 0.6325], ["Sn", 0.321, 0.1838, 0.7831], ["O", 0.8398, 0.0077, 0.6756], ["O", 0.638, 0.8205, 0.959], ["Sn", 0.9188, 0.5676, 0.8453], ["O", 0.1718, 0.1352, 0.6782], ["O", 0.8982, 0.327, 0.674], ["O", 0.5886, 0.2857, 0.8671], ["O", 0.8281, 0.3305, 0.9127], ["O", 0.6942, 0.3424, 0.96], ["O", 0.6855, 0.5892, 0.7507], ["Sn", 0.2661, 0.7991, 0.7272], ["Sn", 0.0232, 0.1559, 0.7684], ["O", 0.6407, 0.0379, 0.835], ["O", 0.4722, 0.9454, 0.7278], ["O", 0.9918, 0.5225, 0.9598], ["O", 0.7999, 0.1295, 0.9628], ["O", 0.343, 0.9958, 0.6717], ["O", 0.6654, 0.6791, 0.6819], ["O", 0.9475, 0.9954, 0.7405], ["O", 0.2653, 0.6245, 0.7419], ["O", 0.3287, 0.8123, 0.8189], ["O", 0.7681, 0.4622, 0.6949], ["Hf", 0.3426, 0.5111, 0.89], ["O", 0.6304, 0.0218, 0.9096], ["Sn", 0.6871, 0.1797, 0.94], ["Sn", 0.8084, 0.3151, 0.7137], ["Sn", 0.5003, 0.8426, 0.9344], ["O", 0.8315, 0.068, 0.7869], ["O", 0.0148, 0.8727, 0.6849], ["O", 0.1152, 0.3634, 0.7604], ["Sn", 0.1083, 0.0354, 0.717], ["Hf", 0.2026, 0.4866, 0.8244], ["O", 0.4934, 0.6823, 0.9119], ["Hf", 0.5276, 0.3849, 0.834], ["O", 0.3255, 0.636, 0.8591], ["O", 0.5018, 0.9679, 0.6316], ["O", 0.1225, 0.0996, 0.7995], ["O", 0.6707, 0.8222, 0.6342], ["O", 0.8439, 0.4393, 0.7628]]}, "structure_after_r2scan": {"lattice_angstrom": [[9.567, 5.524, 0.0], [-9.567, 5.524, 0.0], [0.0, 0.0, 47.194]], "sites_fractional": [["Ga", 0.0017, 0.5018, 0.5949], ["Ga", 0.1685, 0.8294, 0.5927], ["Ga", 0.9996, 0.9953, 0.5938], ["Ga", 0.165, 0.3288, 0.5967], ["Ga", 0.3362, 0.6638, 0.5944], ["Ga", 0.3351, 0.1673, 0.5936], ["Ga", 0.5001, 0.496, 0.5954], ["Ga", 0.6685, 0.8312, 0.5943], ["Ga", 0.5029, 0.9983, 0.5934], ["Ga", 0.6699, 0.3338, 0.5953], ["Ga", 0.8362, 0.6637, 0.5971], ["Ga", 0.8331, 0.1646, 0.5938], ["N", 0.1717, 0.6653, 0.5805], ["N", 0.3358, 0.0003, 0.5808], ["N", 0.1652, 0.1643, 0.5811], ["N", 0.3321, 0.4946, 0.5819], ["N", 0.5024, 0.8299, 0.5803], ["N", 0.5016, 0.3327, 0.5812], ["N", 0.6681, 0.663, 0.5824], ["N", 0.8343, 0.9968, 0.5807], ["N", 0.6677, 0.1661, 0.5807], ["N", 0.835, 0.5011, 0.5807], ["N", 0.0005, 0.8288, 0.581], ["N", 0.0019, 0.3328, 0.5819], ["Ga", 0.1673, 0.666, 0.5394], ["Ga", 0.3339, 0.0004, 0.5394], ["Ga", 0.1661, 0.1668, 0.5397], ["Ga", 0.3328, 0.4988, 0.5401], ["Ga", 0.5003, 0.8327, 0.5393], ["Ga", 0.5007, 0.3337, 0.5398], ["Ga", 0.6672, 0.6658, 0.5403], ["Ga", 0.8333, 0.9995, 0.5394], ["Ga", 0.6669, 0.1671, 0.5395], ["Ga", 0.8335, 0.5007, 0.5399], ["Ga", 0.9992, 0.832, 0.5396], ["Ga", 0.0008, 0.3336, 0.5402], ["N", 0.0, 0.5, 0.5259], ["N", 0.1667, 0.8333, 0.5259], ["N", 0.0, 0.0, 0.5259], ["N", 0.1667, 0.3333, 0.5259], ["N", 0.3333, 0.6667, 0.5259], ["N", 0.3333, 0.1667, 0.5259], ["N", 0.5, 0.5, 0.5259], ["N", 0.6667, 0.8333, 0.5259], ["N", 0.5, 0.0, 0.5259], ["N", 0.6667, 0.3333, 0.5259], ["N", 0.8333, 0.6667, 0.5259], ["N", 0.8333, 0.1667, 0.5259], ["Ga", 0.0, 0.5, 0.4844], ["Ga", 0.1667, 0.8333, 0.4844], ["Ga", 0.0, 0.0, 0.4844], ["Ga", 0.1667, 0.3333, 0.4844], ["Ga", 0.3333, 0.6667, 0.4844], ["Ga", 0.3333, 0.1667, 0.4844], ["Ga", 0.5, 0.5, 0.4844], ["Ga", 0.6667, 0.8333, 0.4844], ["Ga", 0.5, 0.0, 0.4844], ["Ga", 0.6667, 0.3333, 0.4844], ["Ga", 0.8333, 0.6667, 0.4844], ["Ga", 0.8333, 0.1667, 0.4844], ["N", 0.1667, 0.6667, 0.4709], ["N", 0.3333, 1.0, 0.4709], ["N", 0.1667, 0.1667, 0.4709], ["N", 0.3333, 0.5, 0.4709], ["N", 0.5, 0.8333, 0.4709], ["N", 0.5, 0.3333, 0.4709], ["N", 0.6667, 0.6667, 0.4709], ["N", 0.8333, 1.0, 0.4709], ["N", 0.6667, 0.1667, 0.4709], ["N", 0.8333, 0.5, 0.4709], ["N", 0.0, 0.8333, 0.4709], ["N", 1.0, 0.3333, 0.4709], ["Ga", 0.1667, 0.6667, 0.4294], ["Ga", 0.3333, 1.0, 0.4294], ["Ga", 0.1667, 0.1667, 0.4294], ["Ga", 0.3333, 0.5, 0.4294], ["Ga", 0.5, 0.8333, 0.4294], ["Ga", 0.5, 0.3333, 0.4294], ["Ga", 0.6667, 0.6667, 0.4294], ["Ga", 0.8333, 1.0, 0.4294], ["Ga", 0.6667, 0.1667, 0.4294], ["Ga", 0.8333, 0.5, 0.4294], ["Ga", 0.0, 0.8333, 0.4294], ["Ga", 1.0, 0.3333, 0.4294], ["N", 0.0, 0.5, 0.4159], ["N", 0.1667, 0.8333, 0.4159], ["N", 0.0, 0.0, 0.4159], ["N", 0.1667, 0.3333, 0.4159], ["N", 0.3333, 0.6667, 0.4159], ["N", 0.3333, 0.1667, 0.4159], ["N", 0.5, 0.5, 0.4159], ["N", 0.6667, 0.8333, 0.4159], ["N", 0.5, 0.0, 0.4159], ["N", 0.6667, 0.3333, 0.4159], ["N", 0.8333, 0.6667, 0.4159], ["N", 0.8333, 0.1667, 0.4159], ["Ga", 0.0, 0.5, 0.3744], ["Ga", 0.1667, 0.8333, 0.3744], ["Ga", 0.0, 0.0, 0.3744], ["Ga", 0.1667, 0.3333, 0.3744], ["Ga", 0.3333, 0.6667, 0.3744], ["Ga", 0.3333, 0.1667, 0.3744], ["Ga", 0.5, 0.5, 0.3744], ["Ga", 0.6667, 0.8333, 0.3744], ["Ga", 0.5, 0.0, 0.3744], ["Ga", 0.6667, 0.3333, 0.3744], ["Ga", 0.8333, 0.6667, 0.3744], ["Ga", 0.8333, 0.1667, 0.3744], ["N", 0.1667, 0.6667, 0.3608], ["N", 0.3333, 1.0, 0.3608], ["N", 0.1667, 0.1667, 0.3608], ["N", 0.3333, 0.5, 0.3608], ["N", 0.5, 0.8333, 0.3608], ["N", 0.5, 0.3333, 0.3608], ["N", 0.6667, 0.6667, 0.3608], ["N", 0.8333, 1.0, 0.3608], ["N", 0.6667, 0.1667, 0.3608], ["N", 0.8333, 0.5, 0.3608], ["N", 0.0, 0.8333, 0.3608], ["N", 1.0, 0.3333, 0.3608], ["H", 0.3333, 1.0, 0.3392], ["H", 0.1667, 0.1667, 0.3392], ["H", 0.3333, 0.5, 0.3392], ["H", 0.5, 0.8333, 0.3392], ["H", 0.6667, 0.6667, 0.3392], ["H", 0.6667, 0.1667, 0.3392], ["H", 0.8333, 0.5, 0.3392], ["H", 0.0, 0.8333, 0.3392], ["H", 1.0, 0.3333, 0.3392], ["Ga", 0.9964, 0.5006, 0.9986], ["Ga", 0.1673, 0.8357, 0.0006], ["Ga", 0.0005, 0.0044, 0.9998], ["Ga", 0.1648, 0.3353, 0.0008], ["Ga", 0.334, 0.6689, 0.9998], ["Ga", 0.3315, 0.172, 0.0005], ["Ga", 0.499, 0.5039, 0.0009], ["Ga", 0.6663, 0.8368, 0.9989], ["Ga", 0.4997, 0.0024, 0.0015], ["Ga", 0.6679, 0.3379, 0.999], ["Ga", 0.8313, 0.6679, 0.9992], ["Ga", 0.8323, 0.1673, 0.0], ["N", 0.1659, 0.6676, 0.0129], ["N", 0.3333, 0.0033, 0.0134], ["N", 0.1654, 0.1683, 0.0145], ["N", 0.3318, 0.504, 0.014], ["N", 0.4999, 0.8359, 0.0133], ["N", 0.5009, 0.336, 0.0132], ["N", 0.6693, 0.673, 0.0137], ["N", 0.8327, 0.0002, 0.0134], ["N", 0.6644, 0.1696, 0.0136], ["N", 0.8327, 0.5036, 0.0131], ["N", 0.9998, 0.8349, 0.0126], ["N", 0.9964, 0.3361, 0.0134], ["Ga", 0.1663, 0.6661, 0.0546], ["Ga", 0.3333, 0.0006, 0.0551], ["Ga", 0.1662, 0.1667, 0.0553], ["Ga", 0.333, 0.5005, 0.0551], ["Ga", 0.5004, 0.8333, 0.055], ["Ga", 0.5006, 0.3337, 0.0547], ["Ga", 0.6677, 0.6681, 0.0547], ["Ga", 0.8331, 0.9997, 0.0547], ["Ga", 0.6668, 0.1676, 0.0549], ["Ga", 0.8334, 0.5006, 0.0546], ["Ga", 0.9994, 0.8333, 0.0545], ["Ga", 0.9993, 0.3339, 0.0547], ["N", 0.0, 0.5, 0.0686], ["N", 0.1667, 0.8333, 0.0686], ["N", 0.0, 0.0, 0.0686], ["N", 0.1667, 0.3333, 0.0686], ["N", 0.3333, 0.6667, 0.0686], ["N", 0.3333, 0.1667, 0.0686], ["N", 0.5, 0.5, 0.0686], ["N", 0.6667, 0.8333, 0.0686], ["N", 0.5, 0.0, 0.0686], ["N", 0.6667, 0.3333, 0.0686], ["N", 0.8333, 0.6667, 0.0686], ["N", 0.8333, 0.1667, 0.0686], ["Ga", 0.0, 0.5, 0.1101], ["Ga", 0.1667, 0.8333, 0.1101], ["Ga", 0.0, 0.0, 0.1101], ["Ga", 0.1667, 0.3333, 0.1101], ["Ga", 0.3333, 0.6667, 0.1101], ["Ga", 0.3333, 0.1667, 0.1101], ["Ga", 0.5, 0.5, 0.1101], ["Ga", 0.6667, 0.8333, 0.1101], ["Ga", 0.5, 0.0, 0.1101], ["Ga", 0.6667, 0.3333, 0.1101], ["Ga", 0.8333, 0.6667, 0.1101], ["Ga", 0.8333, 0.1667, 0.1101], ["N", 0.1667, 0.6667, 0.1236], ["N", 0.3333, 1.0, 0.1236], ["N", 0.1667, 0.1667, 0.1236], ["N", 0.3333, 0.5, 0.1236], ["N", 0.5, 0.8333, 0.1236], ["N", 0.5, 0.3333, 0.1236], ["N", 0.6667, 0.6667, 0.1236], ["N", 0.8333, 1.0, 0.1236], ["N", 0.6667, 0.1667, 0.1236], ["N", 0.8333, 0.5, 0.1236], ["N", 0.0, 0.8333, 0.1236], ["N", 1.0, 0.3333, 0.1236], ["Ga", 0.1667, 0.6667, 0.1651], ["Ga", 0.3333, 1.0, 0.1651], ["Ga", 0.1667, 0.1667, 0.1651], ["Ga", 0.3333, 0.5, 0.1651], ["Ga", 0.5, 0.8333, 0.1651], ["Ga", 0.5, 0.3333, 0.1651], ["Ga", 0.6667, 0.6667, 0.1651], ["Ga", 0.8333, 1.0, 0.1651], ["Ga", 0.6667, 0.1667, 0.1651], ["Ga", 0.8333, 0.5, 0.1651], ["Ga", 0.0, 0.8333, 0.1651], ["Ga", 1.0, 0.3333, 0.1651], ["N", 0.0, 0.5, 0.1787], ["N", 0.1667, 0.8333, 0.1787], ["N", 0.0, 0.0, 0.1787], ["N", 0.1667, 0.3333, 0.1787], ["N", 0.3333, 0.6667, 0.1787], ["N", 0.3333, 0.1667, 0.1787], ["N", 0.5, 0.5, 0.1787], ["N", 0.6667, 0.8333, 0.1787], ["N", 0.5, 0.0, 0.1787], ["N", 0.6667, 0.3333, 0.1787], ["N", 0.8333, 0.6667, 0.1787], ["N", 0.8333, 0.1667, 0.1787], ["Ga", 0.0, 0.5, 0.2201], ["Ga", 0.1667, 0.8333, 0.2201], ["Ga", 0.0, 0.0, 0.2201], ["Ga", 0.1667, 0.3333, 0.2201], ["Ga", 0.3333, 0.6667, 0.2201], ["Ga", 0.3333, 0.1667, 0.2201], ["Ga", 0.5, 0.5, 0.2201], ["Ga", 0.6667, 0.8333, 0.2201], ["Ga", 0.5, 0.0, 0.2201], ["Ga", 0.6667, 0.3333, 0.2201], ["Ga", 0.8333, 0.6667, 0.2201], ["Ga", 0.8333, 0.1667, 0.2201], ["N", 0.1667, 0.6667, 0.2337], ["N", 0.3333, 1.0, 0.2337], ["N", 0.1667, 0.1667, 0.2337], ["N", 0.3333, 0.5, 0.2337], ["N", 0.5, 0.8333, 0.2337], ["N", 0.5, 0.3333, 0.2337], ["N", 0.6667, 0.6667, 0.2337], ["N", 0.8333, 1.0, 0.2337], ["N", 0.6667, 0.1667, 0.2337], ["N", 0.8333, 0.5, 0.2337], ["N", 0.0, 0.8333, 0.2337], ["N", 1.0, 0.3333, 0.2337], ["H", 0.3333, 1.0, 0.2553], ["H", 0.1667, 0.1667, 0.2553], ["H", 0.3333, 0.5, 0.2553], ["H", 0.5, 0.8333, 0.2553], ["H", 0.6667, 0.6667, 0.2553], ["H", 0.6667, 0.1667, 0.2553], ["H", 0.8333, 0.5, 0.2553], ["H", 0.0, 0.8333, 0.2553], ["H", 1.0, 0.3333, 0.2553], ["O", 0.356, 0.5766, 0.7974], ["Sn", 0.3368, 0.8225, 0.6565], ["Sn", 0.174, 0.9899, 0.6541], ["O", 0.6001, 0.8117, 0.7643], ["Sn", 0.8422, 0.478, 0.6548], ["Sn", 0.1501, 0.1933, 0.9371], ["O", 0.0996, 0.5765, 0.803], ["O", 0.6167, 0.2701, 0.7292], ["O", 0.7478, 0.4494, 0.8234], ["Hf", 0.6415, 0.6509, 0.9356], ["Sn", 0.1648, 0.19, 0.8419], ["O", 0.9648, 0.0561, 0.8492], ["O", 0.8271, 0.6758, 0.9588], ["O", 0.6478, 0.142, 0.6847], ["O", 0.4696, 0.2059, 0.8158], ["O", 0.6301, 0.4774, 0.9175], ["O", 0.1134, 0.7692, 0.8488], ["O", 0.4787, 0.4904, 0.6353], ["O", 0.8152, 0.7931, 0.9125], ["Sn", 0.1628, 0.6565, 0.9374], ["Sn", 0.325, 0.0145, 0.938], ["O", 0.5848, 0.0889, 0.7794], ["Sn", 0.5619, 0.4238, 0.7274], ["Sn", 0.8405, 0.8257, 0.6619], ["O", 0.0099, 0.0058, 0.9605], ["O", 0.4975, 0.3488, 0.7676], ["O", 0.0108, 0.531, 0.6326], ["O", 0.1226, 0.7415, 0.7585], ["O", 0.1858, 0.3687, 0.8635], ["O", 0.9398, 0.7001, 0.8075], ["Sn", 0.2264, 0.4553, 0.721], ["O", 0.0457, 0.2918, 0.8151], ["O", 0.0163, 0.1948, 0.9093], ["O", 0.1585, 0.3324, 0.9631], ["Sn", 0.472, 0.0262, 0.8129], ["O", 0.5108, 0.8338, 0.6769], ["Sn", 0.6625, 0.0046, 0.755], ["O", 0.3364, 0.7007, 0.96], ["O", 0.1709, 0.5188, 0.9095], ["O", 0.1781, 0.8431, 0.9603], ["Sn", 0.3382, 0.327, 0.6606], ["O", 0.1584, 0.3084, 0.6368], ["O", 0.2698, 0.999, 0.7245], ["O", 0.8348, 0.5477, 0.8814], ["Hf", 0.8264, 0.5102, 0.9225], ["O", 0.0215, 0.6946, 0.9179], ["O", 0.4969, 0.1608, 0.9172], ["Sn", 0.0566, 0.5243, 0.761], ["O", 0.3218, 0.3514, 0.9148], ["O", 0.353, 0.6722, 0.634], ["O", 0.4523, 0.3012, 0.6933], ["O", 0.2873, 0.9895, 0.7898], ["O", 0.8374, 0.2199, 0.8643], ["O", 0.0208, 0.468, 0.7208], ["O", 0.5133, 0.5277, 0.9638], ["Sn", 0.5127, 0.6123, 0.7724], ["Sn", 0.6294, 0.1304, 0.8729], ["O", 0.4928, 0.0022, 0.9597], ["Sn", 0.296, 0.7993, 0.8633], ["O", 0.2188, 0.1982, 0.748], ["O", 0.2184, 0.7246, 0.6896], ["O", 0.3079, 0.1871, 0.867], ["Hf", 0.9941, 0.2192, 0.6655], ["Sn", 0.7684, 0.5481, 0.785], ["O", 0.0402, 0.4861, 0.8557], ["O", 0.8425, 0.6661, 0.6373], ["O", 0.0002, 0.9708, 0.6333], ["Hf", 0.9817, 0.8484, 0.9325], ["O", 0.4859, 0.4709, 0.8691], ["O", 0.1674, 0.0207, 0.9168], ["O", 0.3147, 0.162, 0.9613], ["Sn", 0.6708, 0.0124, 0.6583], ["O", 0.677, 0.3461, 0.6333], ["Sn", 0.857, 0.1253, 0.8282], ["O", 0.8315, 0.1446, 0.6323], ["Sn", 0.474, 0.1146, 0.7045], ["Hf", 0.4561, 0.3, 0.8955], ["O", 0.4244, 0.5026, 0.7356], ["Sn", 0.1501, 0.7913, 0.8011], ["Sn", 0.5056, 0.6597, 0.6603], ["O", 0.3446, 0.4945, 0.682], ["O", 0.4275, 0.0012, 0.8612], ["Sn", 0.0058, 0.3445, 0.889], ["O", 0.334, 0.3395, 0.8182], ["O", 0.6125, 0.5684, 0.8052], ["O", 0.0958, 0.2789, 0.7023], ["O", 0.3235, 0.8306, 0.9119], ["O", 0.1896, 0.8412, 0.6321], ["O", 0.8141, 0.1632, 0.7343], ["O", 0.3195, 0.1716, 0.6328], ["Sn", 0.3257, 0.1934, 0.7841], ["O", 0.8444, 0.0122, 0.6761], ["O", 0.6403, 0.8226, 0.9592], ["Sn", 0.9274, 0.5756, 0.8455], ["O", 0.1797, 0.1434, 0.6787], ["O", 0.9053, 0.3312, 0.6737], ["O", 0.5959, 0.2919, 0.8671], ["O", 0.8311, 0.3322, 0.9127], ["O", 0.6971, 0.3443, 0.9599], ["O", 0.6903, 0.5984, 0.7505], ["Sn", 0.2743, 0.8084, 0.7276], ["Sn", 0.0277, 0.1635, 0.7688], ["O", 0.6461, 0.0441, 0.8349], ["O", 0.4795, 0.9543, 0.7281], ["O", 0.9951, 0.5248, 0.9596], ["O", 0.8025, 0.1327, 0.9626], ["O", 0.3495, 0.0036, 0.6721], ["O", 0.6703, 0.6853, 0.6823], ["O", 0.9546, 0.0008, 0.7414], ["O", 0.2709, 0.6323, 0.7422], ["O", 0.3352, 0.8209, 0.8189], ["O", 0.7804, 0.4725, 0.6944], ["Hf", 0.3474, 0.5152, 0.8899], ["O", 0.6336, 0.0243, 0.9094], ["Sn", 0.6888, 0.1813, 0.94], ["Sn", 0.8153, 0.322, 0.7128], ["Sn", 0.5034, 0.845, 0.9344], ["O", 0.8353, 0.0712, 0.7871], ["O", 0.02, 0.8806, 0.6854], ["O", 0.1166, 0.3707, 0.7606], ["Sn", 0.1149, 0.0447, 0.7175], ["Hf", 0.2032, 0.4902, 0.8245], ["O", 0.4976, 0.6857, 0.9118], ["Hf", 0.5359, 0.3944, 0.8338], ["O", 0.3309, 0.6417, 0.8592], ["O", 0.5081, 0.9756, 0.6319], ["O", 0.1262, 0.106, 0.8], ["O", 0.6755, 0.8266, 0.6344], ["O", 0.8511, 0.454, 0.7638]]}, "definitions": "The barrier for holes is the channel's valence edge less the insulator's, and that for electrons is the insulator's conduction edge less the channel's. By our own rule, the glass's valence edge passes over one filled level for every 20 anions, which in oxides usually puts it 0.2 to 0.7 eV under the highest, and with nitrogen can put it further. Its conduction edge passes over up to as many empty levels that are spread over fewer than ten atoms.", "run_times": ["r²SCAN and HSE06 on the channel's crystal (4 atoms): 11 s on 16 vCPUs (Intel Xeon).", "melt, quench and vibrations of the glass with PET-MAD, 6 runs (105 atoms): 2,421 to 2,535 s each on 4 vCPUs (AMD EPYC).", "r²SCAN relaxation of the glass in the DFT code, 6 runs (105 atoms): 154 to 639 s each on 16 vCPUs (AMD EPYC, Intel Xeon).", "levels of the glass in the DFT code, once with HSE06 and twice with dielectric-dependent PBE0, 6 runs (105 atoms): 308 to 719 s each on 16 vCPUs (AMD EPYC, Intel Xeon).", "melt and quench of the insulator on the channel with PET-MAD, 10 runs (297 atoms): 724 to 1,535 s each on 16 vCPUs (AMD EPYC, Intel Xeon).", "r²SCAN relaxation of the stack in the DFT code, 10 runs (387 atoms): 436 to 2,059 s each on 16 vCPUs (AMD EPYC, Intel Xeon)."]}